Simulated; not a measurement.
{"subject": "A step of wet etching: the Ge–Si bond of Ge(SiH₃)(OH)₂–SiH₃, attacked in water by OH⁻, with 4 further water molecules", "context": "The cluster is a free molecule that stands for one site of SiGe, with no lattice to hold it. The etchant is met in TMAH, KOH and ammonia baths. Clusters and etchants are crossed systematically, so this needn't be a workable etch, and one step's rate isn't a film's etch rate.", "cluster_smiles": "[OH][Ge:1]([OH])([SiH3])[SiH3:2]", "etchant_smiles": "[OH-:3]", "numbered_atoms": "1 is the centre, 2 leaves it, and 3 or an atom like it attacks. Protons on N, O, S and halogens are free to move, so the names are of the starting forms.", "total_charge": -1, "method": {"search": "A learned potential (OrbMol-v2), with a correction for the solvent that we fitted to DFT, searched at random for the complexes, intermediates and saddles, with protons passing directly or by way of the other molecules. It kept only paths on which the named etchant breaks the named bond, though a water may bind the centre too, and which leave the cluster's other bonds whole. So an attack by another of the molecules, on another bond or on a capping group may be faster. Most of that search ran on a quicker network that we taught to copy the potential, which then refined the lowest. All structures are closed shells, so no path by way of radicals, or of the solid's own electrons and holes, was searched.", "structures_and_vibrations": "B3LYP-D4 in PySCF, in a C-PCM continuum of water with SMD's radii (but at least 2 Å for metals), then converged the lowest candidates, followed each saddle downhill to both its ends by relaxations in short steps, and gave the vibrations, by differences of its forces. Its basis is def2-SVP on H to F, and def2-TZVP on heavier atoms without the main groups' f functions, with diffuse functions on N, chalcogens and halogens. Every structure, vibration and energy here is from DFT or beyond. ", "energies": "Final energies are single points by PySCF, in the def2-TZVPD basis with density fitting, in SMD's continuum of water at 25 °C, with SMD18's radii for Br and I and at least 2 Å for each metal. Elements past Kr have def2's scalar-relativistic core potentials, and there is no other relativity, no spin–orbit coupling and no counterpoise correction. The second continuum is C-PCM, with 1.2 times the van der Waals radii (1.32 Å for H, and at least 2.4 Å for metals) and no surface tensions. The values in a vacuum are on the same structures. There most ions with two or more negative charges don't bind their last electrons, which only the basis holds in. CCSD(T) is a composite estimate of its basis limit in a vacuum, with ωB97M-V's solvation energy added: Hartree–Fock in quadruple zeta, MP2's correlation extrapolated from triple and quadruple zeta (both by PySCF), and Psi4's DLPNO-CCSD(T) less its local MP2 in triple zeta, with its normal cut-offs, but for a tight one on pairs and looser ones on triples. The bases are jun-cc-pV(n+d)Z for H, B to F and Al to Cl, cc-pwCVnZ for the d block, and aug-cc-pwCVnZ less its highest diffuse shell for the heavier p block, with core potentials from Cu on. The d block's outer cores and the heavier p block's d shells are correlated, and other cores are frozen. On 14 small reactions of ours, the local approximation was 0.014 eV (0.6% of their mean size) from canonical CCSD(T) on average, and at most 0.04 eV (3%), and bound every complex a little too weakly.", "charges_and_bond_orders": "Charges, Wiberg's bond orders (both in intrinsic atomic orbitals) and frontier levels are ωB97M-V's in SMD. Atoms are numbered by their lines in that point's own structure, and angles are in degrees.", "free_energies": "A free energy adds to each method's energy the zero-point and thermal terms of a rigid rotor and harmonic oscillator, with Grimme's free-rotor entropy for soft modes, at 1 mol/L. Each state is the lowest arrangement that was found for it, with no symmetry number or entropy of conformers, so values are for one bond. Changes of conformer and of hydrogen bonds, the moves of protons away from an intermediate's centre or within the reactants' and products' complexes, and a metal's uptake of water are all taken to be fast.", "barriers_and_rates": "The barrier is the largest rise in free energy along the path, from the separate reactants, their complex, or any intermediate that is reached before that rise's top. B3LYP-D4, with estimated thermal terms, judges which minima off the path are so reached. But where such a minimum seemed deep enough to raise the barrier, and its way in lay within about 30 kJ/mol of that top, ωB97M-V at 25 °C settles it for all methods. Every method's barrier is along the path that is lowest by ωB97M-V, which needn't be its own lowest. Rates are Eyring's, with no tunnelling or recrossing. The continuum is that of pure water at 25 °C at every temperature, which is a rough stand-in for a hot or concentrated bath, and its own entropy is counted in the energy. Bringing molecules together costs a gas's entropy here, so a barrier from the separate reactants probably grows too fast with temperature, by roughly 15 kJ/mol in 100 K, and these rates give no reliable activation energy."}, "known_errors": "These calculations missed their check against measurements, in every method. On 31 measured rates of molecules in water, ωB97M-V's barriers are 13 kJ/mol (17%) off on average, which is over a hundredfold in rate. It orders 49 of 53 clearly different pairs of molecules' rates rightly, but its differences are about as far off as the measured ones are large. Against 19 etch rates of Si, Ge and their compounds, each taken as one site's barrier, it's 27 kJ/mol (30%) off, and orders only 16 of 21 clear pairs rightly, so it doesn't predict selectivities. Its 22 activation energies are 30 kJ/mol (51%) too low on average. No molecule tested an oxidation, fluoride's attack on Si, or any bond of Si or Ge but Si–O, and nothing tested HfO₂, ZrO₂, a low-k film or any III–V compound but AlN. For bonds of Ge, ωB97M-V rightly makes SiGe slower than Si in TMAH, but with a barrier 40 kJ/mol (46%) too high. That of Ge in H₂O₂ is 57 (83%) too high, which wrongly makes it slower than Si there, though it really etches far faster. Water's own path also runs in such a bath, so a barrier above water's doesn't mean that this etchant slows the step. In our own tests, three new searches in place of the one, with an earlier and less thorough way of following them up, moved 102 barriers by 4 kJ/mol (6%) on average, 13 of them by over 10, and by at most 26. Converging and vibrating the structures again in a triple-zeta basis on every atom moved 21 smaller cases' barriers by 1.2 kJ/mol (1.4%) on average, and by at most 4. The forces leave out the grid's response. Adding it, on a finer grid, moved 34 structures' free energies by 0.3 kJ/mol on average (0.4% of a typical barrier), and by at most 3.", "separate_reactants": {"about": "The zero of every level is the cluster alone at 1 mol/L, and the etchant together with its waters at 1 mol/L, each in the continuum. The etchant's waters are arranged as in a further search, for forms with fewer hydrogen bonds, whose softer vibrations lower the free energy. ", "cluster": {"centre": "Ge2", "centre's_charge": 0.85, "centre's_neighbours": [{"atoms": "Ge2–Si5", "group": "SiH₃, which leaves", "length_ang": 2.409, "bond_order": 0.93, "charge": 0.41}, {"atoms": "Ge2–O1", "group": "OH", "length_ang": 1.83, "bond_order": 0.74, "charge": -0.89, "hydrogen_bonds_accepted": 0, "angle_from_the_leaving_atom": 109}, {"atoms": "Ge2–O3", "group": "OH", "length_ang": 1.83, "bond_order": 0.74, "charge": -0.89, "hydrogen_bonds_accepted": 0, "angle_from_the_leaving_atom": 110}, {"atoms": "Ge2–Si4", "group": "SiH₃", "length_ang": 2.398, "bond_order": 0.96, "charge": 0.44, "angle_from_the_leaving_atom": 123}], "highest_filled_eV": -9.511, "lowest_empty_eV": 0.824}, "etchant_with_its_waters": {"molecules": "OH⁻ + 4 H₂O", "highest_filled_eV": -9.997}}, "mechanism": "associative: the centre takes a new group, and the bond breaks afterwards", "lowest_path_found": [{"point": "the reactants' complex", "molecules": "GeSi₂H₇O₂⁻ + 5 H₂O", "free_energy_at_25_C_kJ_per_mol": {"ωB97M-V": 9.0, "PBE0-D3(BJ)": 0.5, "r²SCAN-D4": -0.7, "LC-ωPBE-D3(BJ)": 9.0, "ωB97M-V in C-PCM": 0.5}, "energy_without_thermal_terms_by_ωB97M-V_kJ_per_mol": -57.9, "centre": "Ge2", "centre's_charge": 0.83, "centre's_neighbours": [{"atoms": "Ge2–Si5", "group": "SiH₃, which leaves", "length_ang": 2.406, "bond_order": 0.94, "charge": 0.39}, {"atoms": "Ge2–O1", "group": "O", "length_ang": 1.772, "bond_order": 0.88, "charge": -0.96, "hydrogen_bonds_accepted": 3, "angle_from_the_leaving_atom": 111}, {"atoms": "Ge2–O3", "group": "OH", "length_ang": 1.848, "bond_order": 0.7, "charge": -0.87, "hydrogen_bonds_accepted": 1, "angle_from_the_leaving_atom": 103}, {"atoms": "Ge2–Si4", "group": "SiH₃", "length_ang": 2.411, "bond_order": 0.93, "charge": 0.38, "angle_from_the_leaving_atom": 118}]}, {"point": "saddle 1", "what": "Between the two ends of its descents, Ge2–O7 forms and H20 moves from O7 to O10.", "unstable_mode_per_cm": "880i", "that_mode_mostly_changes": ["O7–H20", "O10–H20"], "free_energy_at_25_C_kJ_per_mol": {"ωB97M-V": 32.5, "PBE0-D3(BJ)": 33.0, "r²SCAN-D4": 24.8, "LC-ωPBE-D3(BJ)": 38.5, "ωB97M-V in C-PCM": 20.8}, "energy_without_thermal_terms_by_ωB97M-V_kJ_per_mol": -35.8, "centre": "Ge2", "centre's_charge": 0.86, "centre's_neighbours": [{"atoms": "Ge2–Si5", "group": "SiH₃, which leaves", "length_ang": 2.4, "bond_order": 0.94, "charge": 0.4}, {"atoms": "Ge2–O1", "group": "OH", "length_ang": 1.832, "bond_order": 0.72, "charge": -0.86, "hydrogen_bonds_accepted": 1, "angle_from_the_leaving_atom": 111}, {"atoms": "Ge2–O3", "group": "OH", "length_ang": 1.854, "bond_order": 0.69, "charge": -0.91, "hydrogen_bonds_accepted": 0, "angle_from_the_leaving_atom": 108}, {"atoms": "Ge2–Si4", "group": "SiH₃", "length_ang": 2.391, "bond_order": 0.94, "charge": 0.42, "angle_from_the_leaving_atom": 120}, {"atoms": "Ge2–O7", "group": "OH", "length_ang": 2.717, "bond_order": 0.1, "charge": -0.86, "hydrogen_bonds_accepted": 2, "angle_from_the_leaving_atom": 76}], "other_changing_bonds": [{"atoms": "O7–H20", "length_ang": 1.222, "bond_order": 0.43}, {"atoms": "O10–H20", "length_ang": 1.207, "bond_order": 0.44}]}, {"point": "intermediate 1", "what": "an adduct", "molecules": "GeSi₂H₉O₃⁻ + 4 H₂O", "free_energy_at_25_C_kJ_per_mol": {"ωB97M-V": 20.9, "PBE0-D3(BJ)": 23.5, "r²SCAN-D4": 18.9, "LC-ωPBE-D3(BJ)": 29.4, "ωB97M-V in C-PCM": 11.0}, "energy_without_thermal_terms_by_ωB97M-V_kJ_per_mol": -54.0, "centre": "Ge2", "centre's_charge": 0.87, "centre's_neighbours": [{"atoms": "Ge2–Si5", "group": "SiH₃, which leaves", "length_ang": 2.399, "bond_order": 0.93, "charge": 0.39}, {"atoms": "Ge2–O1", "group": "OH", "length_ang": 1.994, "bond_order": 0.49, "charge": -0.9, "hydrogen_bonds_accepted": 1, "angle_from_the_leaving_atom": 92}, {"atoms": "Ge2–O3", "group": "OH", "length_ang": 1.862, "bond_order": 0.66, "charge": -0.85, "hydrogen_bonds_accepted": 1, "angle_from_the_leaving_atom": 120}, {"atoms": "Ge2–Si4", "group": "SiH₃", "length_ang": 2.402, "bond_order": 0.93, "charge": 0.39, "angle_from_the_leaving_atom": 125}, {"atoms": "Ge2–O10", "group": "OH", "length_ang": 2.039, "bond_order": 0.45, "charge": -0.91, "hydrogen_bonds_accepted": 1, "angle_from_the_leaving_atom": 86}]}, {"point": "saddle 2", "what": "Between the two ends of its descents, Ge2–Si5 breaks.", "unstable_mode_per_cm": "53i", "that_mode_mostly_changes": ["Ge2–Si5"], "free_energy_at_25_C_kJ_per_mol": {"ωB97M-V": 76.9, "PBE0-D3(BJ)": 76.9, "r²SCAN-D4": 78.1, "LC-ωPBE-D3(BJ)": 95.4, "ωB97M-V in C-PCM": 60.5}, "energy_without_thermal_terms_by_ωB97M-V_kJ_per_mol": 0.6, "centre": "Ge2", "centre's_charge": 1.24, "centre's_neighbours": [{"atoms": "Ge2–Si5", "group": "SiH₃, which leaves", "length_ang": 3.325, "bond_order": 0.2, "charge": -0.26}, {"atoms": "Ge2–O1", "group": "OH", "length_ang": 1.809, "bond_order": 0.75, "charge": -0.91, "hydrogen_bonds_accepted": 0, "angle_from_the_leaving_atom": 176}, {"atoms": "Ge2–O3", "group": "OH", "length_ang": 1.83, "bond_order": 0.69, "charge": -0.84, "hydrogen_bonds_accepted": 1, "angle_from_the_leaving_atom": 79}, {"atoms": "Ge2–Si4", "group": "SiH₃", "length_ang": 2.378, "bond_order": 0.93, "charge": 0.42, "angle_from_the_leaving_atom": 77}, {"atoms": "Ge2–O6", "group": "OH", "length_ang": 1.828, "bond_order": 0.69, "charge": -0.84, "hydrogen_bonds_accepted": 1, "angle_from_the_leaving_atom": 79}]}, {"point": "intermediate 2", "what": "an intermediate with the bond broken and a new group on the centre", "molecules": "GeSiH₆O₃ + SiH₃⁻ + 4 H₂O", "free_energy_at_25_C_kJ_per_mol": {"ωB97M-V": 69.8, "PBE0-D3(BJ)": 67.8, "r²SCAN-D4": 67.6, "LC-ωPBE-D3(BJ)": 85.1, "ωB97M-V in C-PCM": 56.2}, "energy_without_thermal_terms_by_ωB97M-V_kJ_per_mol": 0.6, "centre": "Ge2", "centre's_charge": 1.31, "centre's_neighbours": [{"atoms": "Ge2–Si5", "group": "SiH₃, which leaves", "length_ang": 4.209, "bond_order": 0, "charge": -0.29}, {"atoms": "Ge2–O1", "group": "OH", "length_ang": 1.782, "bond_order": 0.83, "charge": -0.89, "hydrogen_bonds_accepted": 0, "angle_from_the_leaving_atom": 150}, {"atoms": "Ge2–O3", "group": "OH", "length_ang": 1.814, "bond_order": 0.71, "charge": -0.87, "hydrogen_bonds_accepted": 1, "angle_from_the_leaving_atom": 99}, {"atoms": "Ge2–Si4", "group": "SiH₃", "length_ang": 2.392, "bond_order": 0.92, "charge": 0.41, "angle_from_the_leaving_atom": 71}, {"atoms": "Ge2–O6", "group": "OH", "length_ang": 1.812, "bond_order": 0.72, "charge": -0.86, "hydrogen_bonds_accepted": 1, "angle_from_the_leaving_atom": 50}]}, {"point": "saddle 3", "what": "Between the two ends of its descents, H19 moves from O6 to Si5.", "unstable_mode_per_cm": "1116i", "that_mode_mostly_changes": ["O6–H19", "Si5–H19"], "free_energy_at_25_C_kJ_per_mol": {"ωB97M-V": 76.8, "PBE0-D3(BJ)": 72.8, "r²SCAN-D4": 62.9, "LC-ωPBE-D3(BJ)": 89.4, "ωB97M-V in C-PCM": 64.4}, "energy_without_thermal_terms_by_ωB97M-V_kJ_per_mol": 16.2, "centre": "Ge2", "centre's_charge": 1.29, "centre's_neighbours": [{"atoms": "Ge2–Si5", "group": "SiH₃, which leaves", "length_ang": 4.111, "bond_order": 0, "charge": -0.04}, {"atoms": "Ge2–O1", "group": "OH", "length_ang": 1.801, "bond_order": 0.78, "charge": -0.9, "hydrogen_bonds_accepted": 0, "angle_from_the_leaving_atom": 130}, {"atoms": "Ge2–O3", "group": "OH", "length_ang": 1.83, "bond_order": 0.69, "charge": -0.86, "hydrogen_bonds_accepted": 1, "angle_from_the_leaving_atom": 120}, {"atoms": "Ge2–Si4", "group": "SiH₃", "length_ang": 2.392, "bond_order": 0.92, "charge": 0.4, "angle_from_the_leaving_atom": 72}, {"atoms": "Ge2–O6", "group": "OH", "length_ang": 1.775, "bond_order": 0.82, "charge": -0.88, "hydrogen_bonds_accepted": 2, "angle_from_the_leaving_atom": 44}], "other_changing_bonds": [{"atoms": "Si5–H19", "length_ang": 1.867, "bond_order": 0.52}, {"atoms": "O6–H19", "length_ang": 1.214, "bond_order": 0.41}], "other_imaginary_modes_counted_as_real_per_cm": ["34i"]}, {"point": "the products' complex", "molecules": "GeSiH₅O₃⁻ + SiH₄ + 4 H₂O", "free_energy_at_25_C_kJ_per_mol": {"ωB97M-V": -13.6, "PBE0-D3(BJ)": -1.2, "r²SCAN-D4": -16.2, "LC-ωPBE-D3(BJ)": -2.6, "ωB97M-V in C-PCM": -18.2}, "energy_without_thermal_terms_by_ωB97M-V_kJ_per_mol": -84.9, "centre": "Ge2", "centre's_charge": 1.27, "centre's_neighbours": [{"atoms": "Ge2–Si5", "group": "SiH₄, which leaves", "length_ang": 4.127, "bond_order": 0, "charge": 0.57}, {"atoms": "Ge2–O1", "group": "OH", "length_ang": 1.814, "bond_order": 0.74, "charge": -0.92, "hydrogen_bonds_accepted": 0}, {"atoms": "Ge2–O3", "group": "OH", "length_ang": 1.851, "bond_order": 0.65, "charge": -0.87, "hydrogen_bonds_accepted": 1}, {"atoms": "Ge2–Si4", "group": "SiH₃", "length_ang": 2.4, "bond_order": 0.91, "charge": 0.38}, {"atoms": "Ge2–O6", "group": "O", "length_ang": 1.738, "bond_order": 0.98, "charge": -1.02, "hydrogen_bonds_accepted": 2}]}], "barrier": {"at_25_C_kJ_per_mol": {"ωB97M-V": 76.9, "PBE0-D3(BJ)": 76.9, "r²SCAN-D4": 78.8, "LC-ωPBE-D3(BJ)": 95.4, "ωB97M-V in C-PCM": 64.4}, "range_over_the_methods_kJ_per_mol": 31.0, "that_range_as_percent_of_ωB97M-V's_barrier": 40, "by_ωB97M-V_it_runs": "from the separate reactants to saddle 2", "its_parts_by_ωB97M-V_kJ_per_mol": {"energy_in_a_vacuum": -90.7, "the_continuum": 91.3, "zero_point_energy": 15.9, "thermal_enthalpy": -5.3, "minus_T_times_entropy": 65.8}, "the_same_rise_by_the_structures'_B3LYP-D4_kJ_per_mol": 93.8}, "rates": [{"celsius": 25, "barrier_by_ωB97M-V_kJ_per_mol": 76.9, "log10_of_the_rate_per_second_with_1_mol_per_L_of_etchant": {"ωB97M-V": -0.7, "PBE0-D3(BJ)": -0.7, "r²SCAN-D4": -1.0, "LC-ωPBE-D3(BJ)": -3.9, "ωB97M-V in C-PCM": 1.5}, "log10_of_the_dilute_rate_constant_from_the_separate_reactants_by_ωB97M-V_L_per_mol_s": -0.7}, {"celsius": 80, "barrier_by_ωB97M-V_kJ_per_mol": 88.6, "log10_of_the_rate_per_second_with_1_mol_per_L_of_etchant": {"ωB97M-V": -0.2, "PBE0-D3(BJ)": -0.2, "r²SCAN-D4": -0.4, "LC-ωPBE-D3(BJ)": -3.0, "ωB97M-V in C-PCM": 1.7}}], "net_reaction": {"about": "That bond's reaction with the neutral reagent, between separate molecules in the continuum with no explicit water, each at 1 mol/L but for water, which is pure. Against eight measured equilibria, ωB97M-V's net reactions are 28 kJ/mol (109%) too favourable for the four in which HF replaces a borate's OH, and 6 (47%) off on average for the rest.", "smiles": "O + [OH][Ge]([OH])([SiH3])[SiH3] >> [OH][Ge]([OH])([OH])[SiH3] + [SiH4]", "free_energy_at_25_C_kJ_per_mol": {"ωB97M-V": -41.9, "PBE0-D3(BJ)": -27.2, "r²SCAN-D4": -40.2, "LC-ωPBE-D3(BJ)": -33.3, "CCSD(T)": -37.3, "ωB97M-V in C-PCM": -43.0}, "energy_without_thermal_terms_by_ωB97M-V_kJ_per_mol": -25.1}, "starts_in_the_search": 8658, "series": ["Ge–SiH₃, with OH or SiH₃ on the centre, in which what changes is the number of SiH₃ groups on the centre", "Ge(SiH₃)–SiH₃, with H or OH on the centre, in which what changes is the number of OH groups on the centre", "Ge(SiH₃)–SiH₃, with OH or F on the centre, in which what changes is the number of F groups on the centre", "M(OH)₂ with two M′H₃ groups, one of which leaves, in which what changes is the elements M and M′", "Ge(SiH₃)(OH)₂–SiH₃ with each etchant"], "structures_ang": {"the separate cluster": ["O -0.869 -1.745 0.795", "Ge -0.064 -0.153 0.389", "O 0.074 0.758 1.970", "Si 2.197 -0.765 -0.128", "Si -1.464 1.079 -1.136", "H -1.830 -1.659 0.901", "H -0.764 1.171 2.234", "H 2.761 -1.532 1.010", "H 2.994 0.466 -0.354", "H 2.204 -1.599 -1.355", "H -0.835 2.392 -1.423", "H -1.609 0.303 -2.392", "H -2.795 1.282 -0.510"], "the reactants' complex": ["O 0.649 -0.819 0.112", "Ge 0.180 0.850 -0.255", "O -1.483 1.150 0.493", "Si -0.056 1.086 -2.643", "Si 1.588 2.414 0.911", "O -1.263 0.420 3.169", "O 0.881 -1.320 2.652", "O -1.120 -2.492 -0.791", "O -3.177 -0.720 -0.677", "O 2.788 -1.615 -1.225", "H -0.399 -1.855 -0.455", "H -0.501 -0.197 3.090", "H -1.051 0.104 -3.148", "H 1.249 0.820 -3.304", "H -0.504 2.454 -3.013", "H 1.055 3.797 0.802", "H 1.682 2.045 2.348", "H 2.952 2.385 0.322", "H -1.407 0.716 2.240", "H 1.732 -0.954 2.937", "H 0.829 -1.124 1.654", "H -2.480 -1.425 -0.748", "H 2.727 -1.182 -2.089", "H -0.868 -2.705 -1.702", "H -2.148 0.537 0.096", "H -3.827 -1.071 -0.049", "H 1.973 -1.298 -0.726"], "saddle 1": ["O 1.358 -0.254 1.134", "Ge 0.448 -1.748 0.589", "O 1.060 -2.924 1.885", "Si -1.897 -1.722 1.052", "Si 1.227 -2.509 -1.550", "O 1.734 1.320 -1.185", "O -0.607 0.047 -1.156", "O 0.449 3.791 -0.631", "O -0.290 1.695 2.301", "O -1.489 2.059 -0.131", "H 1.591 0.329 0.374", "H 2.012 -3.091 1.805", "H -2.617 -2.189 -0.159", "H -2.210 -2.663 2.163", "H -2.379 -0.375 1.432", "H 2.020 -3.759 -1.395", "H 2.082 -1.485 -2.198", "H 0.058 -2.801 -2.417", "H 0.877 0.842 -1.366", "H -1.124 1.040 -0.667", "H -1.152 -0.259 -1.894", "H 0.696 4.167 0.227", "H -0.354 3.220 -0.441", "H -0.817 1.875 1.482", "H 0.320 0.982 2.008", "H 1.440 2.234 -0.981", "H -2.437 2.180 -0.280"], "intermediate 1": ["O -1.018 -0.506 1.984", "Ge -0.759 -0.848 0.037", "O -1.263 0.917 -0.275", "Si -2.554 -2.444 -0.039", "Si 1.552 -1.398 0.369", "O 0.648 1.122 3.239", "O 0.444 2.679 0.934", "O 2.368 2.495 -1.077", "O 1.151 0.872 -2.999", "O -0.359 -1.031 -1.955", "H -1.924 -0.225 2.184", "H -1.188 1.082 -1.228", "H -2.056 -3.775 0.406", "H -3.110 -2.598 -1.410", "H -3.659 -2.043 0.874", "H 2.424 -0.595 -0.525", "H 2.009 -1.200 1.770", "H 1.751 -2.834 0.028", "H 0.023 0.472 2.792", "H 0.639 2.215 1.780", "H -0.208 2.078 0.494", "H 1.921 1.916 -1.736", "H 1.730 2.560 -0.330", "H 0.562 0.152 -2.611", "H 0.563 1.403 -3.556", "H -1.166 -1.105 -2.487", "H 1.482 0.639 3.337"], "saddle 2": ["O -1.600 1.338 1.324", "Ge -0.023 0.451 1.351", "O -0.588 -1.161 0.694", "Si 0.804 0.566 3.577", "Si 2.846 -1.222 1.192", "O 0.859 1.384 0.050", "O -2.781 1.370 -1.203", "O -0.325 1.915 -2.390", "O -0.535 -0.607 -3.578", "O -2.156 -1.346 -1.488", "H -2.030 1.355 0.434", "H 0.202 -1.732 0.662", "H -0.062 1.430 4.428", "H 0.822 -0.809 4.126", "H 2.168 1.138 3.528", "H 3.850 -0.308 0.497", "H 3.674 -1.539 2.427", "H 3.144 -2.490 0.401", "H 1.755 1.023 -0.053", "H -1.977 1.678 -1.684", "H -2.763 0.399 -1.344", "H -0.306 1.053 -2.865", "H 0.139 1.736 -1.538", "H 0.273 -1.142 -3.565", "H -1.103 -0.981 -2.863", "H -1.595 -1.345 -0.668", "H -2.692 -2.153 -1.452"], "intermediate 2": ["O -1.694 -1.379 1.486", "Ge -1.023 -0.022 0.546", "O 0.387 0.574 1.519", "Si -2.645 1.677 0.095", "Si -0.103 1.762 -3.154", "O -0.313 -0.764 -0.947", "O 1.815 -1.195 3.008", "O 1.867 1.929 -0.339", "O 1.130 -3.054 -0.718", "O 0.272 -3.226 1.919", "H 0.633 -3.258 1.002", "H 0.977 1.119 0.937", "H -3.530 1.212 -0.996", "H -3.428 1.917 1.332", "H -1.913 2.901 -0.301", "H 0.331 1.324 -4.547", "H -1.599 1.856 -3.421", "H 0.216 3.245 -3.297", "H -0.084 -0.044 -1.603", "H 1.309 -0.511 2.499", "H 1.638 -0.999 3.940", "H 1.288 1.765 -1.129", "H 1.875 2.894 -0.241", "H 0.665 -2.190 -0.860", "H 2.074 -2.844 -0.777", "H -1.016 -2.088 1.657", "H 0.870 -2.599 2.390"], "saddle 3": ["O -1.593 -0.647 1.729", "Ge -0.954 0.637 0.639", "O 0.124 1.692 1.675", "Si -2.774 1.834 -0.347", "Si -0.462 0.614 -3.442", "O 0.198 -0.071 -0.512", "O 2.876 0.022 -0.122", "O 0.733 -2.706 -0.222", "O 2.218 0.095 2.594", "O 0.588 -2.171 2.522", "H 0.709 -2.484 1.597", "H -0.382 2.192 2.337", "H -2.215 2.958 -1.135", "H -3.525 0.909 -1.228", "H -3.656 2.350 0.729", "H -0.596 2.072 -3.825", "H 0.523 0.140 -4.490", "H -1.754 0.060 -4.005", "H -0.064 0.207 -1.664", "H 3.199 -0.829 -0.454", "H 1.896 0.006 -0.296", "H -0.037 -3.224 -0.501", "H 0.479 -1.758 -0.383", "H 1.480 0.722 2.420", "H 2.627 0.009 1.702", "H -0.859 -1.214 2.078", "H 1.219 -1.416 2.607"], "the products' complex": ["O -1.564 -0.807 2.050", "Ge -1.168 0.060 0.507", "O -0.305 1.540 1.205", "Si -3.252 0.744 -0.468", "Si -0.011 1.685 -3.106", "O -0.071 -0.851 -0.487", "O 0.691 -3.154 0.512", "O 2.487 -0.326 -0.464", "O 2.121 0.528 2.148", "O 0.888 -1.858 2.955", "H 0.928 -2.402 2.133", "H -0.050 2.161 0.504", "H -4.241 0.999 0.609", "H -3.043 1.987 -1.250", "H -3.758 -0.325 -1.364", "H -0.088 2.734 -4.154", "H 1.247 0.918 -3.272", "H -1.177 0.779 -3.237", "H -0.029 2.332 -1.772", "H 0.383 -2.283 0.096", "H 1.530 -3.361 0.076", "H 1.485 -0.480 -0.511", "H 2.665 0.397 -1.083", "H 2.418 0.237 1.253", "H 1.273 0.983 1.940", "H -0.749 -1.197 2.449", "H 1.389 -1.039 2.729"]}, "run_times": ["search by a learned potential (OrbMol-v2) plus a model of solvation (27 atoms): 592 s on 32 vCPUs (Intel Xeon).", "convergence of saddles, with the descents to their ends, by B3LYP-D4 in C-PCM water, in PySCF, 3 runs (27 atoms): 575 to 909 s each on 8 vCPUs (AMD EPYC, Intel Xeon).", "relaxation of the lowest candidates by B3LYP-D4 in C-PCM water, in PySCF, 4 runs (27 atoms): 422 to 514 s each on 8 vCPUs (AMD EPYC).", "vibrations by B3LYP-D4 in C-PCM water, in PySCF, 8 runs (13 to 27 atoms): 110 to 1,130 s each on 16 vCPUs (AMD EPYC, Intel Xeon).", "search by a learned potential (OrbMol-v2) plus a model of solvation, 3 runs (11 to 14 atoms): 35 to 384 s each on 16 vCPUs (AMD EPYC).", "relaxation of the lowest candidates by B3LYP-D4 in C-PCM water, in PySCF, 5 runs (3 to 14 atoms): 15 to 130 s each on 4 vCPUs (AMD EPYC).", "search by a learned potential (OrbMol-v2) plus a model of solvation, with no result as it stopped with an error: 64 s on 16 vCPUs (AMD EPYC).", "vibrations by B3LYP-D4 in C-PCM water, in PySCF, 4 runs (3 to 14 atoms): 7 to 258 s each on 4 vCPUs (AMD EPYC, Intel Xeon).", "search by a learned potential (OrbMol-v2) plus a model of solvation, 2 runs (3 to 5 atoms): 10 to 16 s each on 4 vCPUs (AMD EPYC).", "def2-TZVPD single points in PySCF, in four functionals in SMD water, and in ωB97M-V also in C-PCM and a vacuum, 12 runs (3 to 27 atoms): 18 to 1,375 s each on 4 vCPUs (AMD EPYC, Intel Xeon)."]}